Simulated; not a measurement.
{"material": "amorphous GeSe", "nominal_atomic_percent": {"Ge": 50.0, "Se": 50.0}, "how_its_cells_were_made": "A learned potential (a NEP) cooled 6 melts of about 100 atoms (starting temperature 1200 K) at 0.7 K/ps, under 0.3 GPa, and another, PET-MAD, annealed them. VASP, in r²SCAN+rVV10 without spin, then relaxed each glass's atoms and volume at 0 K. The melts were cooled under a load, which was chosen to bring six trial glasses near their measured densities. So fast a quench leaves more disorder than a real glass has, and the composition may really crystallise or unmix.", "cell": "Number 4 of 6. One cell's values scatter about the glass's.", "atoms_in_the_cell": {"Ge": 50, "Se": 50}, "structure": {"method": "A learned potential's quench, last relaxed in r²SCAN+rVV10 by our DFT code.", "cubic_cell_side_angstrom": 13.735, "positions_angstrom": {"Ge": [[6.09, 4.6, 1.17], [8.68, 9.27, 9.92], [1.48, 4.98, 5.69], [2.97, 5.26, 7.69], [9.87, 3.29, 8.18], [9.4, 1.6, 3.61], [8.63, 9.45, 6.73], [10.35, 5.3, 4.89], [7.04, 4.83, 3.43], [2.39, 9.61, 13.56], [4.58, 12.32, 0.45], [3.05, 6.47, 11.03], [2.62, 11.3, 1.6], [5.94, 7.27, 7.95], [10.41, 9.52, 2.25], [11.94, 13.01, 2.38], [4.71, 2.64, 0.84], [4.73, 3.27, 10.4], [9.62, 12.93, 9.39], [11.98, 1.32, 6.75], [3.37, 4.15, 4.26], [5.28, 5.62, 4.96], [1.35, 0.64, 13.15], [10.67, 6.44, 9.17], [6.72, 12.13, 11.55], [0.26, 7.22, 10.85], [11.89, 11.14, 6.12], [4.26, 12.11, 4.58], [0.99, 8.54, 7.42], [11.91, 7.96, 13.46], [0.68, 10.6, 12.06], [2.54, 5.35, 13.68], [7.96, 11.65, 2.02], [3.76, 1.86, 5.19], [6.57, 12.62, 5.32], [7.02, 1.92, 11.04], [13.16, 8.83, 1.77], [12.5, 13.22, 10.75], [11.3, 1.17, 0.39], [6.66, 7.02, 12.52], [7.38, 0.03, 3.17], [13.14, 7.29, 3.74], [12.77, 4.33, 5.32], [1.05, 13.16, 5.57], [5.91, 0.49, 1.23], [9.96, 5.22, 1.0], [12.87, 2.86, 11.49], [3.9, 11.01, 10.31], [3.81, 0.05, 8.1], [0.09, 11.2, 2.46]], "Se": [[8.7, 7.13, 10.82], [12.86, 1.99, 4.65], [11.31, 7.62, 5.17], [13.15, 5.07, 2.93], [7.16, 0.06, 9.48], [9.32, 11.78, 7.17], [0.41, 10.62, 4.74], [7.57, 0.32, 13.07], [13.43, 2.48, 0.27], [4.65, 6.45, 0.81], [8.25, 9.75, 3.4], [8.77, 6.37, 2.96], [1.53, 7.35, 5.08], [9.47, 2.71, 1.32], [3.85, 10.15, 3.29], [10.82, 12.57, 4.47], [10.88, 1.24, 11.56], [12.42, 5.91, 12.34], [10.54, 8.87, 8.46], [2.27, 4.26, 9.72], [5.23, 4.48, 7.14], [13.39, 6.7, 8.48], [9.21, 5.43, 7.18], [7.65, 3.02, 4.72], [0.79, 1.07, 10.7], [13.03, 13.06, 7.54], [2.19, 1.68, 7.01], [2.7, 3.46, 2.03], [1.56, 7.71, 0.99], [12.48, 9.27, 11.45], [6.75, 9.76, 8.55], [9.58, 1.3, 6.91], [6.41, 10.7, 0.35], [2.97, 11.83, 6.69], [5.4, 7.9, 5.57], [1.41, 11.05, 9.89], [3.14, 0.26, 3.48], [3.28, 7.57, 8.59], [3.48, 2.9, 12.55], [5.46, 5.67, 10.71], [10.21, 11.7, 0.95], [3.92, 12.96, 11.97], [7.81, 4.88, 13.26], [13.27, 12.43, 13.12], [12.28, 3.1, 8.35], [9.63, 8.27, 0.24], [5.63, 0.91, 6.44], [4.04, 9.05, 11.95], [9.23, 11.12, 11.27], [8.66, 3.62, 10.16]]}}, "density": {"method": "The volume that VASP's r²SCAN+rVV10 gave after the learned potential's quench.", "known_error": "It was about 4% under the measured density in 32 chalcogenide glasses and films.", "g_per_cm3": 4.86}, "thermal_conductivity": {"method": "Calculated by the harmonic theory of Allen and Feldman, in r²SCAN+rVV10 without spin, by our plane-wave PAW DFT code. That relaxed the cell's atoms again at its volume, to 0.003 eV/Å, and found its force constants by perturbation theory, at 300 eV and Γ. They were interpolated to 4×4×4 wavevectors, with the long-ranged forces of the Born charges. A mode's diffusivity sums its couplings to the others by the heat flux, and we gave that sum's delta function a Gaussian's standard deviation of 0.42 meV, which is four spacings of the lower half of the modes. The modes have Bose–Einstein statistics, and the structure is frozen at every temperature. Anharmonicity, the long free paths of sound waves, any electrons' heat and a film's interfaces are left out.", "known_error": "It usually reads low, and it failed its check on changes. For about 35 chalcogenide glasses and films at room temperature, it gave a median of about 0.75 of the measured value, and 0.6 to 1.15 for eight in ten. Most bulk selenides read about 0.7, as did Ge₂Sb₂Te₅, the best-measured film, while one laboratory's films and two Te-rich glasses mostly read high. It followed the changes among bulk Ge–Ga–Se glasses, but among like tellurides it did worse than assuming none. Other temperatures are unchecked, and many such glasses soften or crystallise below 600 K.", "at_300_k_w_per_m_k": 0.207, "along_x_y_and_z_at_300_k_w_per_m_k": [0.217, 0.195, 0.207], "by_temperature_w_per_m_k": {"100 K": 0.18, "150 K": 0.195, "200 K": 0.202, "250 K": 0.205, "300 K": 0.207, "400 K": 0.208, "500 K": 0.209, "600 K": 0.21}}, "dielectric_response": {"method": "Perturbation theory in r²SCAN+rVV10 by our DFT code, on one shifted k-point, with the ions' part from the harmonic modes at Γ. One soft mode can dominate that part in a cell.", "known_error": "These weren't checked against measurements, and defect levels in a quenched cell's gap can inflate them. In 99 chalcogenide cells the electronic constant was a median 6% above that of a method in VASP, and the static one 9%. In this cell, the program warned that the k-points may be too few for this response.", "electronic_dielectric_constant": 12.5, "static_dielectric_constant": 27.3, "mean_born_charges_e": {"Ge": 2.08, "Se": -2.08}}, "run_times": ["r²SCAN+rVV10 relaxation, perturbation theory with a field and Allen–Feldman sums in our DFT code (100 atoms): 892 s on 16 vCPUs (AMD EPYC)."]}